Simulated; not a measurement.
{"material": "monolayer SnS on Ti₃C₂Cl₂", "family": "contacts to monolayer semiconductors", "design": {"channel": "SnS", "contact": "Ti3C2Cl2", "face": null}, "system": "monolayer SnS on Ti₃C₂Cl₂", "channel": "SnS", "contact": "Ti₃C₂Cl₂", "contact_structure": "chlorine-ended MXene", "contact_face": "(0001)", "method": "One unstrained sheet on a slab of the contact, relaxed in r²SCAN+rVV10 by our DFT code, with 0.1 eV of Gaussian smearing, from a structure that the learned potential PET-MAD had chosen and relaxed. The free sheet's HSE06 band edges, with spin–orbit shifts from r²SCAN in VASP, are placed by the electrostatic potential at the sheet's innermost atoms. The values are the cells' weighted mean.", "check_against_measurements": {"summary": "Against published spectra of 18 monolayers on clean conductors (such as those of Bruix et al.), hole barriers were 0.20 eV off (root mean square, and 0.64 at worst), and the change from one channel to another 0.13 eV off, while three monolayer transistors' electron barriers (Xing et al. and Liu et al.) were 0.16 to 0.63 eV under the calculated ones. The change from one contact to another is much less sure: in those spectra it was 0.23 eV off, no better than predicting no change (0.20), and in devices, mostly of thicker flakes that were calculated as one sheet, it was 0.34 eV off against 0.42, a gain that rests on one laboratory's series, with only 5 of 14 large calculated changes measured at half their size or more. One more measured contact gave no result, as its relaxation didn't settle. A later comparison, with one spectrum each of MoSSe, WSSe, PtTe₂, phosphorene, arsenene and PbI₂ (such as that of Sakano et al.), was worse: their hole barriers were 0.38 eV off (0.73 for phosphorene), and a change of channel 0.41 eV, against 0.73 for predicting none. Beyond those, only the dichalcogenides of Mo and W, PtSe₂, InSe and GaSe were compared. The other properties, the metallic compounds and most of the other contacts weren't.", "properties": {"electron barrier": {"bar": "missed, with an error of 0.23 eV in a change of contact in spectra, against 0.20 for predicting no change, though it met the bar in devices and, over all the spectra, for a change of channel", "least_change_taken_as_resolved": "0.45 eV"}, "hole barrier": {"bar": "missed, with an error of 0.23 eV in a change of contact in spectra, against 0.20 for predicting no change, though it met the bar in devices and, over all the spectra, for a change of channel", "least_change_taken_as_resolved": "0.45 eV"}}, "failed": {"a barrier's change between two contacts, against spectra": "an error in a change of 0.23 eV, against a bar of 0.40 and 0.20 for predicting no change, though it beat that against devices"}}, "limits": "This is an ideal, clean and static contact to an undoped sheet, unlike a metal that is evaporated straight onto one. The free sheet's edges are moved rigidly, which leaves out the contact's screening of the gap and the mixing of their states. Barriers read from transistors can be far lower. Only pure Fe, Co and Ni have spin, and no charge density wave is looked for, though a contact's free top layer can relax into one. The sheet can shift one thin slab's work function by up to about 0.3 eV.", "definitions": "The electron barrier is the sheet's conduction edge less the Fermi level, and the hole barrier the Fermi level less its valence edge. The spacing is between the two facing planes of atoms. The work of separation parts the two without letting either relax.", "free_sheet": {"structure": "puckered", "lattice_A": [3.959, 4.351], "ionisation_energy_eV": 5.134, "electron_affinity_eV": 2.996}, "values": {"electron_barrier_eV": 1.565, "hole_barrier_eV": 0.572, "work_function_of_slab_underside_eV": 4.535, "vacuum_level_change_on_adding_sheet_eV": 0.035, "rigid_work_of_separation_J_per_m2": 0.257, "spacing_between_outer_planes_A": 3.375}, "cells": [{"contact_thickness": "1 layer", "contact_strains": [0.0147, -0.0265], "area_A2": 155.03, "weight": 0.77, "values": {"electron_barrier_eV": 1.533, "hole_barrier_eV": 0.605, "work_function_of_slab_underside_eV": 4.496, "vacuum_level_change_on_adding_sheet_eV": 0.041, "rigid_work_of_separation_J_per_m2": 0.258, "spacing_between_outer_planes_A": 3.377}, "largest_force_eV_per_A": 0.01, "structure_from_learned_potential": {"cell_A": [[3.959, 8.701, 0.0], [-15.837, 4.351, 0.0], [0.0, 0.0, 28.413]], "symbols": ["Sn", "Sn", "S", "S", "Sn", "Sn", "S", "S", "Sn", "Sn", "S", "S", "Sn", "Sn", "S", "S", "Sn", "Sn", "S", "S", "Sn", "Sn", "S", "S", "Sn", "Sn", "S", "S", "Sn", "Sn", "S", "S", "Sn", "Sn", "S", "S", "Cl", "Cl", "Cl", "Cl", "Cl", "Cl", "Cl", "Cl", "Cl", "Cl", "Cl", "Cl", "Cl", "Cl", "Cl", "Cl", "Cl", "Cl", "Ti", "Ti", "Ti", "Ti", "Ti", "Ti", "Ti", "Ti", "Ti", "Ti", "Ti", "Ti", "Ti", "Ti", "Ti", "Ti", "Ti", "Ti", "C", "C", "C", "C", "C", "C", "C", "C", "C", "C", "C", "C", "C", "C", "C", "C", "C", "C", "Ti", "Ti", "Ti", "Ti", "Ti", "Ti", "Ti", "Ti", "Ti", "Ti", "Ti", "Ti", "Ti", "Ti", "Ti", "Ti", "Ti", "Ti", "C", "C", "C", "C", "C", "C", "C", "C", "C", "C", "C", "C", "C", "C", "C", "C", "C", "C", "Ti", "Ti", "Ti", "Ti", "Ti", "Ti", "Ti", "Ti", "Ti", "Ti", "Ti", "Ti", "Ti", "Ti", "Ti", "Ti", "Ti", "Ti", "Cl", "Cl", "Cl", "Cl", "Cl", "Cl", "Cl", "Cl", "Cl", "Cl", "Cl", "Cl", "Cl", "Cl", "Cl", "Cl", "Cl", "Cl"], "positions_A": [[-13.626, 11.086, 18.523], [-11.646, 13.26, 21.409], [-13.627, 11.493, 21.066], [-11.638, 13.656, 18.867], [-13.625, 15.438, 18.56], [-11.643, 17.611, 21.406], [-13.626, 15.836, 21.101], [-11.641, 17.992, 18.86], [-9.658, 11.092, 18.53], [-7.684, 13.254, 21.413], [-9.662, 11.488, 21.075], [-7.678, 13.646, 18.869], [-9.65, 15.425, 18.528], [-7.687, 17.612, 21.394], [-9.66, 15.838, 21.069], [-7.685, 18.017, 18.849], [-5.705, 11.075, 18.516], [-3.736, 13.255, 21.409], [-5.706, 11.483, 21.061], [-3.735, 13.647, 18.863], [-5.706, 15.422, 18.516], [-3.731, 17.609, 21.396], [-5.708, 15.843, 21.056], [-3.726, 18.003, 18.852], [-1.745, 6.71, 18.517], [0.224, 8.907, 21.401], [-1.749, 7.132, 21.056], [0.221, 9.309, 18.858], [-1.763, 11.078, 18.535], [0.225, 13.26, 21.413], [-1.755, 11.488, 21.078], [0.232, 13.634, 18.868], [-1.749, 15.412, 18.523], [0.226, 17.604, 21.399], [-1.75, 15.834, 21.061], [0.225, 17.99, 18.856], [-0.0, -0.037, 15.069], [1.312, 2.866, 15.056], [-1.758, 2.626, 15.048], [-4.827, 2.382, 15.056], [-7.912, 2.144, 15.072], [2.641, 5.757, 15.064], [-0.438, 5.524, 15.069], [-3.516, 5.285, 15.072], [-6.593, 5.042, 15.074], [-9.677, 4.8, 15.079], [-12.761, 4.558, 15.075], [0.882, 8.426, 15.067], [-2.198, 8.192, 15.064], [-5.274, 7.952, 15.06], [-8.351, 7.701, 15.067], [-11.44, 7.457, 15.072], [-7.042, 10.599, 15.066], [-10.12, 10.35, 15.059], [-11.731, 11.186, 13.352], [-14.37, 5.382, 13.353], [-1.611, 0.789, 13.35], [-0.73, 9.251, 13.35], [-3.81, 9.013, 13.351], [-13.049, 8.282, 13.351], [-0.292, 3.695, 13.346], [-3.371, 3.454, 13.347], [-6.45, 3.211, 13.354], [-9.53, 2.969, 13.357], [-8.651, 11.428, 13.354], [1.028, 6.594, 13.354], [-2.051, 6.353, 13.355], [-5.13, 6.111, 13.355], [-8.21, 5.868, 13.358], [-11.29, 5.626, 13.359], [-6.89, 8.769, 13.351], [-9.97, 8.523, 13.353], [2.493, 7.643, 12.309], [-0.146, 1.842, 12.308], [-3.225, 1.601, 12.308], [-2.345, 10.062, 12.309], [-5.425, 9.822, 12.31], [1.175, 4.745, 12.308], [-1.906, 4.505, 12.307], [-4.987, 4.262, 12.309], [-8.065, 4.019, 12.313], [-11.144, 3.777, 12.313], [-10.264, 12.236, 12.31], [-0.586, 7.402, 12.31], [-3.665, 7.161, 12.311], [-6.745, 6.918, 12.312], [-9.824, 6.675, 12.312], [-12.903, 6.434, 12.311], [-8.506, 9.578, 12.31], [-11.584, 9.335, 12.31], [0.0, -0.006, 11.032], [1.32, 2.894, 11.032], [-1.76, 2.653, 11.031], [-4.84, 2.412, 11.032], [-7.919, 2.171, 11.033], [2.64, 5.795, 11.032], [-0.44, 5.555, 11.032], [-3.52, 5.314, 11.032], [-6.6, 5.071, 11.034], [-9.678, 4.829, 11.034], [-12.757, 4.587, 11.033], [0.88, 8.454, 11.031], [-2.2, 8.213, 11.032], [-5.279, 7.971, 11.033], [-8.359, 7.728, 11.033], [-11.438, 7.486, 11.033], [-7.039, 10.63, 11.033], [-10.118, 10.387, 11.033], [-11.731, 11.199, 9.755], [-14.371, 5.398, 9.755], [-1.613, 0.806, 9.755], [-0.733, 9.265, 9.755], [-3.813, 9.024, 9.755], [-13.051, 8.298, 9.755], [-0.293, 3.706, 9.755], [-3.373, 3.464, 9.755], [-6.452, 3.223, 9.755], [-9.532, 2.981, 9.755], [-8.652, 11.44, 9.755], [1.026, 6.606, 9.755], [-2.053, 6.365, 9.755], [-5.132, 6.123, 9.755], [-8.212, 5.881, 9.755], [-11.291, 5.64, 9.755], [-6.892, 8.782, 9.755], [-9.972, 8.54, 9.755], [2.493, 7.654, 8.704], [-0.147, 1.853, 8.704], [-3.226, 1.611, 8.704], [-2.346, 10.071, 8.704], [-5.426, 9.829, 8.704], [1.173, 4.754, 8.704], [-1.906, 4.512, 8.704], [-4.986, 4.27, 8.704], [-8.065, 4.028, 8.704], [-11.145, 3.787, 8.704], [-10.265, 12.246, 8.704], [-0.587, 7.412, 8.704], [-3.666, 7.17, 8.704], [-6.746, 6.929, 8.704], [-9.825, 6.687, 8.704], [-12.904, 6.445, 8.704], [-8.505, 9.588, 8.704], [-11.585, 9.346, 8.704], [0.0, 0.0, 7.0], [1.32, 2.9, 7.0], [-1.76, 2.659, 7.0], [-4.839, 2.417, 7.0], [-7.919, 2.175, 7.0], [2.64, 5.801, 7.0], [-0.44, 5.559, 7.0], [-3.519, 5.317, 7.0], [-6.599, 5.076, 7.0], [-9.678, 4.834, 7.0], [-12.758, 4.592, 7.0], [0.88, 8.46, 7.0], [-2.2, 8.218, 7.0], [-5.279, 7.976, 7.0], [-8.359, 7.734, 7.0], [-11.438, 7.493, 7.0], [-7.039, 10.635, 7.0], [-10.118, 10.393, 7.0]]}, "structure_after_dft": {"cell_A": [[3.959, 8.701, 0.0], [-15.837, 4.351, 0.0], [0.0, 0.0, 28.413]], "symbols": ["Sn", "Sn", "S", "S", "Sn", "Sn", "S", "S", "Sn", "Sn", "S", "S", "Sn", "Sn", "S", "S", "Sn", "Sn", "S", "S", "Sn", "Sn", "S", "S", "Sn", "Sn", "S", "S", "Sn", "Sn", "S", "S", "Sn", "Sn", "S", "S", "Cl", "Cl", "Cl", "Cl", "Cl", "Cl", "Cl", "Cl", "Cl", "Cl", "Cl", "Cl", "Cl", "Cl", "Cl", "Cl", "Cl", "Cl", "Ti", "Ti", "Ti", "Ti", "Ti", "Ti", "Ti", "Ti", "Ti", "Ti", "Ti", "Ti", "Ti", "Ti", "Ti", "Ti", "Ti", "Ti", "C", "C", "C", "C", "C", "C", "C", "C", "C", "C", "C", "C", "C", "C", "C", "C", "C", "C", "Ti", "Ti", "Ti", "Ti", "Ti", "Ti", "Ti", "Ti", "Ti", "Ti", "Ti", "Ti", "Ti", "Ti", "Ti", "Ti", "Ti", "Ti", "C", "C", "C", "C", "C", "C", "C", "C", "C", "C", "C", "C", "C", "C", "C", "C", "C", "C", "Ti", "Ti", "Ti", "Ti", "Ti", "Ti", "Ti", "Ti", "Ti", "Ti", "Ti", "Ti", "Ti", "Ti", "Ti", "Ti", "Ti", "Ti", "Cl", "Cl", "Cl", "Cl", "Cl", "Cl", "Cl", "Cl", "Cl", "Cl", "Cl", "Cl", "Cl", "Cl", "Cl", "Cl", "Cl", "Cl"], "positions_A": [[-13.633, 11.106, 18.429], [-11.636, 13.248, 21.36], [-13.628, 11.51, 20.97], [-11.638, 13.67, 18.822], [-13.632, 15.438, 18.494], [-11.632, 17.599, 21.35], [-13.624, 15.839, 21.029], [-11.629, 18.003, 18.804], [-9.655, 11.113, 18.431], [-7.669, 13.236, 21.346], [-9.653, 11.492, 20.975], [-7.674, 13.651, 18.804], [-9.647, 15.421, 18.443], [-7.679, 17.618, 21.315], [-9.649, 15.846, 20.975], [-7.688, 18.051, 18.769], [-5.703, 11.066, 18.406], [-3.747, 13.24, 21.346], [-5.705, 11.472, 20.949], [-3.746, 13.656, 18.8], [-5.712, 15.418, 18.403], [-3.73, 17.6, 21.308], [-5.714, 15.86, 20.934], [-3.729, 18.014, 18.762], [-1.748, 6.686, 18.42], [0.212, 8.888, 21.345], [-1.753, 7.119, 20.952], [0.21, 9.325, 18.808], [-1.78, 11.076, 18.448], [0.217, 13.241, 21.368], [-1.77, 11.491, 20.987], [0.23, 13.631, 18.822], [-1.753, 15.388, 18.421], [0.219, 17.572, 21.325], [-1.76, 15.824, 20.951], [0.222, 17.987, 18.783], [-0.003, -0.017, 15.065], [1.307, 2.888, 15.042], [-1.761, 2.646, 15.028], [-4.828, 2.403, 15.041], [-7.915, 2.163, 15.062], [2.639, 5.774, 15.05], [-0.44, 5.544, 15.06], [-3.518, 5.306, 15.064], [-6.596, 5.061, 15.067], [-9.68, 4.818, 15.07], [-12.763, 4.577, 15.068], [0.878, 8.446, 15.061], [-2.201, 8.214, 15.053], [-5.276, 7.974, 15.048], [-8.354, 7.723, 15.058], [-11.444, 7.477, 15.062], [-7.046, 10.619, 15.057], [-10.124, 10.367, 15.046], [-11.731, 11.197, 13.348], [-14.371, 5.394, 13.351], [-1.611, 0.801, 13.346], [-0.729, 9.263, 13.346], [-3.809, 9.025, 13.347], [-13.05, 8.293, 13.346], [-0.292, 3.706, 13.34], [-3.37, 3.466, 13.341], [-6.449, 3.223, 13.35], [-9.53, 2.98, 13.354], [-8.652, 11.439, 13.35], [1.028, 6.606, 13.35], [-2.051, 6.365, 13.351], [-5.13, 6.123, 13.352], [-8.21, 5.88, 13.356], [-11.291, 5.637, 13.356], [-6.891, 8.781, 13.348], [-9.97, 8.534, 13.349], [2.492, 7.659, 12.321], [-0.147, 1.859, 12.319], [-3.226, 1.619, 12.318], [-2.346, 10.081, 12.32], [-5.427, 9.84, 12.322], [1.174, 4.762, 12.319], [-1.907, 4.523, 12.318], [-4.988, 4.28, 12.321], [-8.066, 4.037, 12.326], [-11.145, 3.794, 12.326], [-10.266, 12.252, 12.323], [-0.587, 7.419, 12.322], [-3.667, 7.18, 12.323], [-6.746, 6.936, 12.324], [-9.826, 6.691, 12.325], [-12.905, 6.449, 12.323], [-8.507, 9.595, 12.322], [-11.585, 9.352, 12.321], [0.0, 0.002, 11.051], [1.32, 2.902, 11.049], [-1.76, 2.661, 11.048], [-4.84, 2.421, 11.05], [-7.919, 2.18, 11.052], [2.64, 5.803, 11.051], [-0.44, 5.564, 11.05], [-3.52, 5.322, 11.051], [-6.6, 5.08, 11.053], [-9.679, 4.837, 11.054], [-12.758, 4.595, 11.053], [0.88, 8.462, 11.05], [-2.2, 8.221, 11.051], [-5.28, 7.98, 11.051], [-8.359, 7.736, 11.052], [-11.438, 7.494, 11.051], [-7.039, 10.638, 11.052], [-10.119, 10.395, 11.051], [-11.731, 11.199, 9.781], [-14.371, 5.398, 9.781], [-1.613, 0.806, 9.781], [-0.733, 9.265, 9.781], [-3.813, 9.024, 9.781], [-13.051, 8.298, 9.781], [-0.293, 3.706, 9.781], [-3.373, 3.464, 9.781], [-6.452, 3.223, 9.781], [-9.532, 2.981, 9.781], [-8.652, 11.44, 9.781], [1.026, 6.606, 9.781], [-2.053, 6.365, 9.781], [-5.132, 6.123, 9.781], [-8.212, 5.881, 9.781], [-11.291, 5.64, 9.781], [-6.892, 8.782, 9.781], [-9.972, 8.54, 9.781], [2.493, 7.654, 8.753], [-0.147, 1.853, 8.753], [-3.226, 1.611, 8.753], [-2.346, 10.071, 8.753], [-5.426, 9.829, 8.753], [1.173, 4.754, 8.753], [-1.906, 4.512, 8.753], [-4.986, 4.27, 8.753], [-8.065, 4.028, 8.753], [-11.145, 3.787, 8.753], [-10.265, 12.246, 8.753], [-0.587, 7.412, 8.753], [-3.666, 7.17, 8.753], [-6.746, 6.929, 8.753], [-9.825, 6.687, 8.753], [-12.904, 6.445, 8.753], [-8.505, 9.588, 8.753], [-11.585, 9.346, 8.753], [0.0, 0.0, 7.047], [1.32, 2.9, 7.047], [-1.76, 2.659, 7.047], [-4.839, 2.417, 7.047], [-7.919, 2.175, 7.047], [2.64, 5.801, 7.047], [-0.44, 5.559, 7.047], [-3.519, 5.317, 7.047], [-6.599, 5.076, 7.047], [-9.678, 4.834, 7.047], [-12.758, 4.592, 7.047], [0.88, 8.46, 7.047], [-2.2, 8.218, 7.047], [-5.279, 7.976, 7.047], [-8.359, 7.734, 7.047], [-11.438, 7.493, 7.047], [-7.039, 10.635, 7.047], [-10.118, 10.393, 7.047]]}}, {"contact_thickness": "1 layer", "contact_strains": [0.0308, 0.0086], "area_A2": 172.26, "weight": 0.23, "values": {"electron_barrier_eV": 1.674, "hole_barrier_eV": 0.463, "work_function_of_slab_underside_eV": 4.666, "vacuum_level_change_on_adding_sheet_eV": 0.013, "rigid_work_of_separation_J_per_m2": 0.251, "spacing_between_outer_planes_A": 3.37}, "largest_force_eV_per_A": 0.006, "structure_from_learned_potential": {"cell_A": [[-7.919, 8.701, 0.0], [-11.878, -8.701, 0.0], [0.0, 0.0, 28.27]], "symbols": ["Sn", "Sn", "S", "S", "Sn", "Sn", "S", "S", "Sn", "Sn", "S", "S", "Sn", "Sn", "S", "S", "Sn", "Sn", "S", "S", "Sn", "Sn", "S", "S", "Sn", "Sn", "S", "S", "Sn", "Sn", "S", "S", "Sn", "Sn", "S", "S", "Sn", "Sn", "S", "S", "Cl", "Cl", "Cl", "Cl", "Cl", "Cl", "Cl", "Cl", "Cl", "Cl", "Cl", "Cl", "Cl", "Cl", "Cl", "Cl", "Cl", "Cl", "Cl", "Ti", "Ti", "Ti", "Ti", "Ti", "Ti", "Ti", "Ti", "Ti", "Ti", "Ti", "Ti", "Ti", "Ti", "Ti", "Ti", "Ti", "Ti", "Ti", "C", "C", "C", "C", "C", "C", "C", "C", "C", "C", "C", "C", "C", "C", "C", "C", "C", "C", "C", "Ti", "Ti", "Ti", "Ti", "Ti", "Ti", "Ti", "Ti", "Ti", "Ti", "Ti", "Ti", "Ti", "Ti", "Ti", "Ti", "Ti", "Ti", "Ti", "C", "C", "C", "C", "C", "C", "C", "C", "C", "C", "C", "C", "C", "C", "C", "C", "C", "C", "C", "Ti", "Ti", "Ti", "Ti", "Ti", "Ti", "Ti", "Ti", "Ti", "Ti", "Ti", "Ti", "Ti", "Ti", "Ti", "Ti", "Ti", "Ti", "Ti", "Cl", "Cl", "Cl", "Cl", "Cl", "Cl", "Cl", "Cl", "Cl", "Cl", "Cl", "Cl", "Cl", "Cl", "Cl", "Cl", "Cl", "Cl", "Cl"], "positions_A": [[-24.07, 3.2, 18.379], [-22.109, 5.392, 21.269], [-24.078, 3.618, 20.92], [-22.101, 5.791, 18.726], [-20.128, -1.157, 18.38], [-18.152, 1.034, 21.26], [-20.125, -0.742, 20.923], [-18.159, 1.433, 18.717], [-20.136, 3.212, 18.408], [-18.146, 5.387, 21.256], [-20.129, 3.62, 20.948], [-18.144, 5.778, 18.712], [-20.12, 7.559, 18.37], [-18.151, 9.743, 21.259], [-20.121, 7.97, 20.914], [-18.135, 10.134, 18.714], [-16.161, -1.14, 18.379], [-14.188, 1.033, 21.261], [-16.169, -0.73, 20.922], [-14.186, 1.418, 18.718], [-16.164, 3.194, 18.372], [-14.189, 5.377, 21.27], [-16.167, 3.613, 20.914], [-14.189, 5.774, 18.732], [-16.158, 7.56, 18.415], [-14.185, 9.743, 21.262], [-16.163, 7.97, 20.954], [-14.187, 10.144, 18.718], [-12.208, 3.195, 18.371], [-10.234, 5.385, 21.258], [-12.208, 3.612, 20.914], [-10.237, 5.776, 18.714], [-12.214, 7.553, 18.373], [-10.23, 9.727, 21.27], [-12.211, 7.968, 20.916], [-10.222, 10.117, 18.73], [-8.243, 3.222, 18.383], [-6.267, 5.387, 21.258], [-8.248, 3.622, 20.928], [-6.26, 5.775, 18.715], [-8.135, 5.489, 14.946], [-5.435, 3.655, 14.934], [-2.716, 1.824, 14.943], [-0.004, 0.001, 14.928], [-11.045, 4.116, 14.936], [-8.344, 2.27, 14.935], [-5.636, 0.45, 14.939], [-2.917, -1.381, 14.938], [-13.971, 2.742, 14.944], [-11.263, 0.909, 14.944], [-8.557, -0.926, 14.919], [-5.841, -2.755, 14.942], [-16.884, 1.365, 14.944], [-14.178, -0.468, 14.944], [-11.469, -2.305, 14.938], [-8.761, -4.122, 14.933], [-17.099, -1.845, 14.934], [-14.387, -3.674, 14.942], [-11.669, -5.507, 14.924], [-7.088, 7.021, 13.244], [-16.253, -3.514, 13.245], [-13.547, -5.343, 13.244], [-10.832, -7.176, 13.24], [-10.0, 5.647, 13.245], [-7.295, 3.816, 13.245], [-4.585, 1.983, 13.246], [-1.874, 0.154, 13.243], [-12.919, 4.274, 13.247], [-10.213, 2.44, 13.244], [-7.499, 0.608, 13.24], [-4.793, -1.221, 13.247], [-7.919, -5.801, 13.246], [-13.128, 1.067, 13.248], [-10.423, -0.763, 13.242], [-7.708, -2.597, 13.241], [-16.044, -0.306, 13.247], [-13.339, -2.139, 13.247], [-10.625, -3.969, 13.239], [-6.253, 5.342, 12.23], [-3.544, 3.51, 12.231], [-12.712, -7.022, 12.229], [-17.92, -0.155, 12.23], [-9.17, 3.968, 12.231], [-6.46, 2.137, 12.23], [-3.751, 0.304, 12.231], [-8.961, 7.174, 12.23], [-12.088, 2.594, 12.232], [-9.379, 0.762, 12.229], [-6.667, -1.07, 12.229], [-3.959, -2.901, 12.232], [-15.004, 1.22, 12.232], [-12.297, -0.611, 12.231], [-9.586, -2.442, 12.228], [-6.876, -4.276, 12.231], [-15.213, -1.985, 12.232], [-12.504, -3.817, 12.231], [-9.792, -5.649, 12.228], [-8.128, 5.496, 10.967], [-5.42, 3.664, 10.967], [-2.71, 1.832, 10.967], [-0.001, 0.0, 10.966], [-11.045, 4.122, 10.967], [-8.337, 2.29, 10.967], [-5.626, 0.458, 10.966], [-2.918, -1.374, 10.967], [-13.962, 2.748, 10.968], [-11.254, 0.916, 10.967], [-8.546, -0.916, 10.965], [-5.834, -2.748, 10.967], [-16.879, 1.374, 10.967], [-14.171, -0.458, 10.968], [-11.463, -2.289, 10.966], [-8.752, -4.122, 10.966], [-17.089, -1.832, 10.968], [-14.379, -3.663, 10.967], [-11.671, -5.495, 10.966], [-7.085, 7.022, 9.704], [-16.254, -3.511, 9.704], [-13.545, -5.343, 9.704], [-10.836, -7.175, 9.704], [-10.002, 5.648, 9.704], [-7.294, 3.816, 9.704], [-4.584, 1.984, 9.704], [-1.876, 0.153, 9.704], [-12.92, 4.274, 9.704], [-10.211, 2.442, 9.704], [-7.502, 0.611, 9.704], [-4.793, -1.221, 9.704], [-7.919, -5.801, 9.704], [-13.128, 1.069, 9.704], [-10.419, -0.763, 9.704], [-7.71, -2.595, 9.704], [-16.046, -0.305, 9.704], [-13.337, -2.137, 9.704], [-10.628, -3.969, 9.704], [-6.252, 5.343, 8.681], [-3.543, 3.511, 8.681], [-12.712, -7.022, 8.681], [-17.921, -0.153, 8.681], [-9.169, 3.969, 8.681], [-6.46, 2.137, 8.681], [-3.751, 0.305, 8.681], [-8.961, 7.175, 8.681], [-12.086, 2.595, 8.681], [-9.377, 0.763, 8.681], [-6.668, -1.069, 8.681], [-3.959, -2.9, 8.681], [-15.004, 1.221, 8.681], [-12.295, -0.611, 8.681], [-9.586, -2.442, 8.681], [-6.877, -4.274, 8.681], [-15.212, -1.984, 8.681], [-12.503, -3.816, 8.681], [-9.794, -5.648, 8.681], [-8.127, 5.496, 7.0], [-5.418, 3.664, 7.0], [-2.709, 1.832, 7.0], [0.0, 0.0, 7.0], [-11.044, 4.122, 7.0], [-8.335, 2.29, 7.0], [-5.626, 0.458, 7.0], [-2.917, -1.374, 7.0], [-13.962, 2.748, 7.0], [-11.253, 0.916, 7.0], [-8.544, -0.916, 7.0], [-5.835, -2.748, 7.0], [-16.879, 1.374, 7.0], [-14.17, -0.458, 7.0], [-11.461, -2.29, 7.0], [-8.752, -4.122, 7.0], [-17.088, -1.832, 7.0], [-14.379, -3.664, 7.0], [-11.67, -5.496, 7.0]]}, "structure_after_dft": {"cell_A": [[-7.919, 8.701, 0.0], [-11.878, -8.701, 0.0], [0.0, 0.0, 28.27]], "symbols": ["Sn", "Sn", "S", "S", "Sn", "Sn", "S", "S", "Sn", "Sn", "S", "S", "Sn", "Sn", "S", "S", "Sn", "Sn", "S", "S", "Sn", "Sn", "S", "S", "Sn", "Sn", "S", "S", "Sn", "Sn", "S", "S", "Sn", "Sn", "S", "S", "Sn", "Sn", "S", "S", "Cl", "Cl", "Cl", "Cl", "Cl", "Cl", "Cl", "Cl", "Cl", "Cl", "Cl", "Cl", "Cl", "Cl", "Cl", "Cl", "Cl", "Cl", "Cl", "Ti", "Ti", "Ti", "Ti", "Ti", "Ti", "Ti", "Ti", "Ti", "Ti", "Ti", "Ti", "Ti", "Ti", "Ti", "Ti", "Ti", "Ti", "Ti", "C", "C", "C", "C", "C", "C", "C", "C", "C", "C", "C", "C", "C", "C", "C", "C", "C", "C", "C", "Ti", "Ti", "Ti", "Ti", "Ti", "Ti", "Ti", "Ti", "Ti", "Ti", "Ti", "Ti", "Ti", "Ti", "Ti", "Ti", "Ti", "Ti", "Ti", "C", "C", "C", "C", "C", "C", "C", "C", "C", "C", "C", "C", "C", "C", "C", "C", "C", "C", "C", "Ti", "Ti", "Ti", "Ti", "Ti", "Ti", "Ti", "Ti", "Ti", "Ti", "Ti", "Ti", "Ti", "Ti", "Ti", "Ti", "Ti", "Ti", "Ti", "Cl", "Cl", "Cl", "Cl", "Cl", "Cl", "Cl", "Cl", "Cl", "Cl", "Cl", "Cl", "Cl", "Cl", "Cl", "Cl", "Cl", "Cl", "Cl"], "positions_A": [[-24.055, 3.199, 18.298], [-22.104, 5.397, 21.219], [-24.062, 3.631, 20.831], [-22.094, 5.824, 18.674], [-20.138, -1.178, 18.291], [-18.161, 1.014, 21.198], [-20.133, -0.765, 20.83], [-18.178, 1.434, 18.654], [-20.158, 3.21, 18.34], [-18.146, 5.373, 21.199], [-20.136, 3.627, 20.873], [-18.14, 5.792, 18.655], [-20.113, 7.573, 18.283], [-18.141, 9.748, 21.205], [-20.107, 7.985, 20.823], [-18.126, 10.159, 18.657], [-16.155, -1.126, 18.29], [-14.182, 1.023, 21.206], [-16.175, -0.723, 20.829], [-14.191, 1.418, 18.66], [-16.176, 3.175, 18.281], [-14.197, 5.338, 21.225], [-16.182, 3.594, 20.819], [-14.199, 5.765, 18.691], [-16.155, 7.558, 18.349], [-14.179, 9.744, 21.206], [-16.156, 7.984, 20.878], [-14.179, 10.172, 18.66], [-12.213, 3.189, 18.284], [-10.241, 5.371, 21.199], [-12.214, 3.598, 20.823], [-10.257, 5.774, 18.651], [-12.238, 7.538, 18.29], [-10.236, 9.689, 21.222], [-12.227, 7.96, 20.827], [-10.225, 10.109, 18.687], [-8.236, 3.242, 18.298], [-6.252, 5.388, 21.197], [-8.244, 3.639, 20.839], [-6.251, 5.786, 18.649], [-8.129, 5.496, 14.939], [-5.434, 3.664, 14.926], [-2.709, 1.832, 14.939], [0.004, 0.012, 14.918], [-11.037, 4.125, 14.93], [-8.338, 2.276, 14.921], [-5.63, 0.458, 14.937], [-2.909, -1.374, 14.931], [-13.966, 2.75, 14.939], [-11.255, 0.916, 14.94], [-8.552, -0.916, 14.904], [-5.835, -2.746, 14.941], [-16.879, 1.373, 14.94], [-14.174, -0.46, 14.941], [-11.459, -2.299, 14.929], [-8.757, -4.112, 14.924], [-17.097, -1.838, 14.927], [-14.38, -3.667, 14.942], [-11.66, -5.499, 14.908], [-7.084, 7.024, 13.246], [-16.25, -3.511, 13.25], [-13.543, -5.34, 13.248], [-10.829, -7.173, 13.241], [-9.996, 5.65, 13.248], [-7.292, 3.819, 13.246], [-4.582, 1.986, 13.251], [-1.87, 0.156, 13.247], [-12.915, 4.277, 13.253], [-10.21, 2.443, 13.248], [-7.496, 0.611, 13.241], [-4.789, -1.218, 13.252], [-7.916, -5.798, 13.25], [-13.125, 1.069, 13.254], [-10.419, -0.761, 13.244], [-7.706, -2.594, 13.243], [-16.042, -0.303, 13.252], [-13.335, -2.137, 13.253], [-10.621, -3.966, 13.24], [-6.246, 5.348, 12.243], [-3.539, 3.516, 12.246], [-12.706, -7.015, 12.242], [-17.914, -0.149, 12.242], [-9.165, 3.974, 12.243], [-6.454, 2.143, 12.242], [-3.746, 0.311, 12.246], [-8.955, 7.181, 12.243], [-12.083, 2.601, 12.247], [-9.374, 0.769, 12.241], [-6.66, -1.064, 12.242], [-3.953, -2.894, 12.247], [-14.998, 1.227, 12.247], [-12.293, -0.605, 12.246], [-9.58, -2.435, 12.239], [-6.869, -4.27, 12.245], [-15.207, -1.979, 12.247], [-12.5, -3.81, 12.243], [-9.785, -5.642, 12.24], [-8.125, 5.498, 10.984], [-5.415, 3.666, 10.985], [-2.708, 1.834, 10.985], [0.003, 0.002, 10.983], [-11.042, 4.124, 10.985], [-8.334, 2.292, 10.983], [-5.622, 0.46, 10.984], [-2.915, -1.371, 10.985], [-13.959, 2.75, 10.987], [-11.252, 0.919, 10.985], [-8.542, -0.914, 10.982], [-5.831, -2.746, 10.985], [-16.875, 1.376, 10.984], [-14.167, -0.456, 10.987], [-11.461, -2.287, 10.984], [-8.748, -4.12, 10.982], [-17.085, -1.83, 10.985], [-14.377, -3.661, 10.985], [-11.668, -5.493, 10.982], [-7.085, 7.022, 9.726], [-16.254, -3.511, 9.726], [-13.545, -5.343, 9.726], [-10.836, -7.175, 9.726], [-10.002, 5.648, 9.726], [-7.294, 3.816, 9.726], [-4.584, 1.984, 9.726], [-1.876, 0.153, 9.726], [-12.92, 4.274, 9.726], [-10.211, 2.442, 9.726], [-7.502, 0.611, 9.726], [-4.793, -1.221, 9.726], [-7.919, -5.801, 9.726], [-13.128, 1.069, 9.726], [-10.419, -0.763, 9.726], [-7.71, -2.595, 9.726], [-16.046, -0.305, 9.726], [-13.337, -2.137, 9.726], [-10.628, -3.969, 9.726], [-6.252, 5.343, 8.72], [-3.543, 3.511, 8.72], [-12.712, -7.022, 8.72], [-17.921, -0.153, 8.72], [-9.169, 3.969, 8.72], [-6.46, 2.137, 8.72], [-3.751, 0.305, 8.72], [-8.961, 7.175, 8.72], [-12.086, 2.595, 8.72], [-9.377, 0.763, 8.72], [-6.668, -1.069, 8.72], [-3.959, -2.9, 8.72], [-15.004, 1.221, 8.72], [-12.295, -0.611, 8.72], [-9.586, -2.442, 8.72], [-6.877, -4.274, 8.72], [-15.212, -1.984, 8.72], [-12.503, -3.816, 8.72], [-9.794, -5.648, 8.72], [-8.127, 5.496, 7.04], [-5.418, 3.664, 7.04], [-2.709, 1.832, 7.04], [0.0, 0.0, 7.04], [-11.044, 4.122, 7.04], [-8.335, 2.29, 7.04], [-5.626, 0.458, 7.04], [-2.917, -1.374, 7.04], [-13.962, 2.748, 7.04], [-11.253, 0.916, 7.04], [-8.544, -0.916, 7.04], [-5.835, -2.748, 7.04], [-16.879, 1.374, 7.04], [-14.17, -0.458, 7.04], [-11.461, -2.29, 7.04], [-8.752, -4.122, 7.04], [-17.088, -1.832, 7.04], [-14.379, -3.664, 7.04], [-11.67, -5.496, 7.04]]}}], "run_times": ["starting structure from the learned potential PET-MAD, 2 runs (162 to 173 atoms): 51 to 60 s each on 16 vCPUs (AMD EPYC).", "r²SCAN+rVV10 relaxation in our DFT code, 2 runs (162 to 173 atoms): 503 to 1,362 s each on 60 vCPUs (AMD EPYC, Intel Xeon).", "r²SCAN+rVV10 single point in our DFT code, 2 runs (162 to 173 atoms): 254 to 287 s each on 60 vCPUs (AMD EPYC, Intel Xeon).", "r²SCAN+rVV10 single points on the whole and its two parts in our DFT code, 2 runs (162 to 173 atoms): 164 to 537 s each on 60 vCPUs (AMD EPYC, Intel Xeon)."]}